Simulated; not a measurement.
{"formula": "ScCoZn", "space_group": "Imma", "property": "magnetic ground state among collinear orders", "method": {"name": "r²SCAN", "program": "dft", "known_error": "On metals of V to Ni other than oxides and halides in our tests, it told rightly whether a magnet has a net moment or is an antiferromagnet in 82 of 96, made strong magnets' net moments 14% too large on average, and gave moments to 13 of 22 that have no magnetic order. Its competing phases and elements may have used any of our builds. Put on one zero, their energies agreed within 0.13 meV per atom in nine of ten, but about one magnetic run in fifty ended in another state."}, "notes": ["The moments are spins alone, and a site's is that within a sphere whose radius is about 0.4 of its atom's shortest bond.", "Moments that are too large can reverse the polarisation's sign, as they do in iron.", "r²SCAN puts the magnetic metals Cr, Fe and Co too low in energy beside many of their compounds, so one that has been made can seem unstable, most of all where that element is among its competing phases.", "In our tests r²SCAN made most magnetic metals' net moments too large, a few by over half. A weak moment can be several times too large, and even a large one may not be real."], "caution": "Some of these results are doubtful; see the notes after them.", "values": {"magnetic_order": "ferromagnetic", "kind_of_order_is_decided_in_this_method": true, "net_moment_μB_per_formula_unit": 1.18, "magnetisation_T": 0.3, "site_moments_μB": {"Sc": -0.19, "Co": 1.6}, "spin_polarisation_at_fermi_level_percent": -19, "list_of_orders": [{"order": "parallel spins", "energy_meV_per_magnetic_atom": 0}, {"order": "spins opposed in none of the Co–Co pairs at 2.49 Å, half at 4.41 Å and none at 5.00 Å", "energy_meV_per_magnetic_atom": 26}, {"order": "spins opposed in none of the Co–Co pairs at 2.49 Å, half at 4.41 Å and all at 5.00 Å", "energy_meV_per_magnetic_atom": 32}, {"order": "spins opposed in none of the Co–Co pairs at 2.49 Å, all at 4.41 Å and none at 5.00 Å", "energy_meV_per_magnetic_atom": 33}, {"order": "spins opposed in all of the Co–Co pairs at 2.49 Å, all at 4.41 Å and none at 5.00 Å", "energy_meV_per_magnetic_atom": 174}]}, "structure": {"cell": {"a": 5.002, "b": 4.982, "c": 7.254}, "sites": [["Sc", "4e", 0, 0.25, 0.6295], ["Co", "4a", 0, 0, 0], ["Zn", "4c", 0.25, 0.25, 0.25]], "relaxed_in": "r²SCAN", "starting_structure": "a calculated one from the Alexandria database"}, "ground_state": {"method": "r²SCAN", "program": "dft", "energy_above_hull_meV_per_atom": 47}, "notes_on_the_results": {"notes": ["By their coarse meshes of k-points, the list's energies can be several meV off.", "The polarisation is averaged over about 0.1 eV, and is negative since it favours the minority spin.", "This is the lowest state found from 11 collinear starts. The list's distances and energies, per Co, are from rougher runs with fewer k-points, on the structure relaxed from parallel spins. With the two compared states relaxed and with the full k-points, the best other state (spins opposed in none of the pairs at 2.49 Å, half at 4.41 Å and all at 5.00 Å) lies 28 meV per Co higher. The list leaves out further states, from +126 up."]}}